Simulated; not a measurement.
{"formula": "Cu2ZnSnSe4", "space_group": "I-42m", "property": "phonon spectrum", "method": {"name": "harmonic phonons by finite displacements in r²SCAN", "program": "The DFT code for the forces and phonopy 4.13 for the interpolation, with our own scripts for the force constants and sums", "known_error": "In our tests on crystals that r²SCAN makes metals without moments, the entropy at 298 K was typically 2% from the measured one and at worst 13% too low (13 crystals), the highest optical frequency at Γ, without any longitudinal shift, typically 4% and at worst 14% (14), and the zone's boundary wasn't tested."}, "notes": ["The force constants are from frozen waves at 4 distinct wavevectors, on a superlattice that is at least 11 Å across.", "The electrons are smeared by 0.15 eV, which weakens any anomaly that comes from the Fermi surface.", "The sums over the modes are given whether or not the crystal survives to each temperature, and leave out anharmonicity, thermal expansion and the electrons' part.", "The k-points can move a metal's low modes far: in our tests a denser mesh raised one by half in one metal, and made a large imaginary one real in another.", "An instability that the Fermi surface causes between the calculated wavevectors could be missed, as could a weak one to a uniform strain.", "The Debye temperature is that of a Debye spectrum with the same mean frequency, and can lie far from the usual one, which rests on the sound waves.", "The dispersion's lines are in the reciprocal axes of the conventional cell, and run from Γ up to the wave that doubles the primitive cell. A point with * is interpolated, which is least sure for the lowest branches, and can make a real mode imaginary.", "Wavevectors q are in the reciprocal axes of the conventional cell.", "The values leave out spin–orbit coupling.", "The remaining notes are on the crystal's structure and ground state.", "r²SCAN puts Cu's and Ag's filled d levels too high, so such a compound's gap is typically 0.6 to 1.1 eV too narrow, and can close."], "caution": "Some of these results are doubtful; see the notes after them.", "structure": {"cell": {"a": 5.69, "c": 11.417}, "sites": [["Cu", "4d", 0, 0.5, 0.25], ["Zn", "2a", 0, 0, 0], ["Sn", "2b", 0, 0, 0.5], ["Se", "8i", 0.2411, 0.2411, 0.1342]], "relaxed_in": "r²SCAN", "starting_structure": "a calculated one from the Materials Project"}, "values": {"has_imaginary_modes": false, "highest_frequency_cm-1": 243, "optical_frequencies_at_gamma_cm-1": [59, 59, 67, 80, 86, 86, 145, 150, 150, 173, 175, 180, 180, 186, 194, 194, 201, 216, 216, 217, 228], "frequencies_at_zone_boundary_cm-1": {"q = (1/2, 1/2, 0)": [45, 47, 50, 50, 53, 57, 75, 80, 126, 130, 139, 144, 178, 183, 184, 186, 189, 194, 194, 195, 214, 216, 217, 234], "q = (0, 0, 1)": [49, 49, 54, 56, 56, 66, 72, 72, 101, 109, 156, 156, 177, 184, 184, 188, 192, 192, 192, 192, 208, 218, 218, 243], "q = (1/2, 0, 1/2)": [52, 55, 61, 63, 71, 72, 83, 83, 107, 118, 139, 142, 174, 174, 185, 186, 194, 194, 198, 200, 203, 218, 227, 230]}, "dispersion_cm-1": {"(ζ, 0, 0)": {"ζ = 0": [0, 0, 0, 59, 59, 67, 80, 86, 86, 145, 150, 150, 173, 175, 180, 180, 186, 194, 194, 201, 216, 216, 217, 228], "ζ = 1/4*": [32, 38, 55, 64, 67, 67, 72, 82, 86, 143, 144, 145, 176, 178, 178, 183, 185, 195, 198, 201, 208, 220, 222, 226], "ζ = 1/2*": [52, 56, 60, 61, 74, 76, 80, 81, 103, 125, 131, 146, 173, 175, 183, 188, 191, 196, 197, 201, 203, 218, 226, 230], "ζ = 3/4*": [51, 57, 57, 62, 66, 67, 75, 76, 106, 113, 141, 153, 175, 180, 184, 189, 191, 191, 194, 199, 207, 218, 226, 235], "ζ = 1": [49, 49, 54, 56, 56, 66, 72, 72, 101, 109, 156, 156, 177, 184, 184, 188, 192, 192, 192, 192, 208, 218, 218, 243]}, "(ζ, ζ, 0)": {"ζ = 0": [0, 0, 0, 59, 59, 67, 80, 86, 86, 145, 150, 150, 173, 175, 180, 180, 186, 194, 194, 201, 216, 216, 217, 228], "ζ = 1/8*": [21, 24, 43, 60, 65, 67, 75, 83, 86, 144, 146, 147, 175, 176, 181, 181, 184, 193, 198, 201, 211, 216, 222, 226], "ζ = 1/4*": [37, 48, 60, 62, 63, 75, 77, 77, 84, 141, 141, 146, 176, 179, 179, 183, 190, 191, 199, 202, 208, 217, 223, 227], "ζ = 3/8*": [45, 53, 54, 59, 60, 60, 67, 81, 109, 137, 139, 145, 176, 182, 183, 184, 190, 194, 196, 198, 211, 217, 219, 232], "ζ = 1/2": [45, 47, 50, 50, 53, 57, 75, 80, 126, 130, 139, 144, 178, 183, 184, 186, 189, 194, 194, 195, 214, 216, 217, 234]}, "(0, 0, ζ)": {"ζ = 0": [0, 0, 0, 59, 59, 67, 80, 86, 86, 145, 150, 150, 173, 175, 180, 180, 186, 194, 194, 201, 216, 216, 217, 228], "ζ = 1/4*": [17, 17, 29, 59, 59, 65, 78, 84, 84, 143, 151, 151, 174, 177, 180, 180, 184, 194, 194, 201, 216, 216, 217, 230], "ζ = 1/2*": [32, 32, 57, 59, 59, 61, 73, 79, 79, 136, 153, 153, 178, 179, 182, 182, 183, 193, 193, 198, 215, 217, 217, 235], "ζ = 3/4*": [43, 43, 56, 58, 58, 68, 74, 74, 82, 123, 155, 155, 178, 183, 183, 184, 189, 192, 192, 195, 211, 218, 218, 241], "ζ = 1": [49, 49, 54, 56, 56, 66, 72, 72, 101, 109, 156, 156, 177, 184, 184, 188, 192, 192, 192, 192, 208, 218, 218, 243]}}, "density_of_states": {"bin_width_cm-1": 20, "percent_of_modes": [0, 1, 13, 18, 3, 2, 7, 6, 7, 24, 10, 8, 0]}, "mean_frequency_cm-1": 142, "mean_frequency_by_element_cm-1": {"Cu": 118, "Zn": 138, "Sn": 137, "Se": 155}, "debye_temperature_of_the_mean_frequency_K": 272, "widest_gap_cm-1": 17, "branch_groups": [{"branches": 12, "range_cm-1": [0, 156], "kinetic_energy_percent": {"Cu": 37, "Se": 34, "Sn": 15, "Zn": 14}}, {"branches": 12, "range_cm-1": [173, 243], "kinetic_energy_percent": {"Se": 66, "Cu": 13, "Zn": 11, "Sn": 10}}], "zero_point_energy_meV_per_atom": 26.3, "vibrational_free_energy_meV_per_atom": {"50 K": 25, "100 K": 20, "200 K": -3, "298 K": -38, "600 K": -187, "1000 K": -445}, "vibrational_entropy_J_per_K_mol_atoms": {"50 K": 5.6, "100 K": 14.9, "200 K": 29.0, "298 K": 38.3, "600 K": 55.3, "1000 K": 68.0}, "isochoric_heat_capacity_J_per_K_mol_atoms": {"50 K": 9.3, "100 K": 17.5, "200 K": 22.6, "298 K": 23.8, "600 K": 24.7, "1000 K": 24.8}, "isochoric_specific_heat_at_298_K_J_per_g_K": 0.304, "mean_on_site_force_constant_N_per_m": {"Cu": 63, "Zn": 88, "Sn": 169, "Se": 130}, "rms_displacement_along_one_axis_at_298_K_Å": {"Cu": 0.133, "Zn": 0.116, "Sn": 0.098, "Se": 0.101}, "rms_displacement_along_one_axis_at_0_K_Å": {"Cu": 0.054, "Zn": 0.049, "Sn": 0.039, "Se": 0.043}, "rms_displacement_by_axis_at_298_K_Å": {"Cu": {"c": 0.137, "perpendicular to c": 0.13}, "Zn": {"c": 0.116, "perpendicular to c": 0.115}, "Sn": {"c": 0.098, "perpendicular to c": 0.098}, "Se": {"c": 0.099, "perpendicular to c": 0.102}}}, "measured": ["Measured on Cu2ZnSnSe4 (I-4): highest zone-centre phonon 236 cm⁻¹ (powder, Raman)."], "ground_state": {"method": "r²SCAN", "program": "dft", "energy_above_hull_meV_per_atom": 9, "magnetic_order": "none"}, "notes_on_the_results": {"notes": ["The zone's boundary is listed only where a wave doubles the cell. The softest mode there has 54% of its kinetic energy on Cu and 46% on Se, and moves the atoms mostly perpendicular to c. Cu moves furthest.", "It's calculated as a metal, without LO–TO splitting, so if the real crystal has a gap, the top of each band of modes may be too low."]}, "run_times": {"this_property": ["r²SCAN single point (8 atoms, 576 k-points): 32 s on 4 vCPUs (AMD EPYC).", "r²SCAN single point, 34 runs: from 32 s (8 atoms, 576 k-points) to 1.7 min (16 atoms, 288 k-points) on 16 vCPUs, summing to 36 min.", "phonopy, phonon spectrum and thermal properties from given force constants (8 atoms): 2 s on 4 vCPUs (AMD EPYC).", "phonopy, phonon density of states from given force constants (8 atoms): 2 s on 4 vCPUs (AMD EPYC).", "phonopy, phonon dispersion from given force constants (8 atoms): 2 s on 4 vCPUs (AMD EPYC).", "Together these used 9.5 vCPU-hours."]}}